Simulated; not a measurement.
{"formula": "SrGaTeO5", "space_group": "C2/c", "property": "plasma frequency and Fermi velocity", "method": {"name": "r²SCAN", "program": "The DFT code and BoltzTraP2 26.3.1", "known_error": "In our tests on 28 metals, its plasma frequencies missed the measured ones by 13% in the median and were mostly too high, most of all in the magnets Fe and FeSn, at 1.7 and 2.6 times the measured."}, "notes": ["BoltzTraP2 interpolated the bands from 666 irreducible k-points. The sums over the Fermi surface are at 300 K, without spin–orbit coupling. The plasma frequency is Drude's, unscreened. All electrons are taken to have one mean free path λ, which isn't calculated. Correlations that make electrons heavier are left out."], "caution": "Some of these results are doubtful; see the notes after them.", "structure": {"cell": {"a": 6.968, "b": 9.372, "c": 7.594, "beta": 114.24}, "sites": [["Sr", "4e", 0, 0.3333, 0.25], ["Ga", "4e", 0, 0.6873, 0.25], ["Te", "4a", 0, 0, 0], ["O", "4e", 0, 0.0645, 0.25], ["O", "8f", 0.1003, 0.204, 0.6021], ["O", "8f", 0.1925, 0.4405, 0.9185]], "relaxed_in": "r²SCAN", "starting_structure": "a calculated one from the Alexandria database"}, "values": {"plasma_frequency_eV": 1.4, "rms_fermi_velocity_1e5_m_per_s": 3.64, "resistivity_times_mean_free_path_1e-16_ohm_m2": 99.1, "lowest_plasma_frequency_eV": 0.68, "highest_plasma_frequency_eV": 2.16, "resistivity_times_mean_free_path_along_best_axis_1e-16_ohm_m2": 46.3, "resistivity_times_mean_free_path_along_worst_axis_1e-16_ohm_m2": 313}, "ground_state": {"method": "r²SCAN", "program": "dft", "energy_above_hull_meV_per_atom": 115, "magnetic_order": "none"}, "notes_on_the_results": {"notes": ["The plasma frequency is 2.16 eV at 6° from c, 0.88 along b and 0.68 at 6° from the normal to the bc plane, with a root mean square of 1.40. On their own k-mesh, these sums have 0.080 states per eV and atom at the Fermi level.", "The resistivity times λ is 46.3 × 10⁻¹⁶ Ω m² at 6° from c, 182 along b and 313 at 6° from the normal to the bc plane, with a harmonic mean of 99.1.", "In this method it has few carriers, whose number rests on a slight overlap of the bands, so these figures are only rough.", "The remaining notes are on the crystal's structure and ground state.", "By the formula's charges, its Te has a partly filled s shell, so in the real crystal those ions may split into two valences and open a gap. In our tests BaBiO₃, SrBiO₃ and BiO₂ were metals with one Bi site, but had gaps in lower forms with two."]}, "run_times": {"this_property": ["r²SCAN single point with band energies, 5 runs (16 atoms, 245 k-points): from 16 s (bands at 114 k-points) to 23 s (bands at 666 k-points) on 16 vCPUs (AMD EPYC), summing to 93 s.", "BoltzTraP2, band interpolation and Boltzmann transport, 3 runs (16 atoms, 2 bands): from 2 s (114 irreducible k-points) to 3 s (666 irreducible k-points) on 4 vCPUs (AMD EPYC), summing to 7 s.", "Together these used 25 vCPU-minutes."]}}